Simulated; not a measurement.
{"formula": "TaS2", "space_group": "R-3m", "property": "phonon spectrum", "method": {"name": "harmonic phonons by finite displacements in r²SCAN+rVV10", "program": "The DFT code for the forces and phonopy 4.13 for the interpolation, with our own scripts for the force constants and sums", "known_error": "In our tests on crystals that r²SCAN makes metals without moments, the entropy at 298 K was typically 2% from the measured one and at worst 13% too low (13 crystals), the highest optical frequency at Γ, without any longitudinal shift, typically 4% and at worst 14% (14), and the zone's boundary wasn't tested."}, "notes": ["The force constants are from frozen waves at 4 distinct wavevectors, on a superlattice that is at least 6 Å across. The softest waves were calculated again with more k-points.", "The electrons are smeared by 0.15 eV, which weakens any anomaly that comes from the Fermi surface.", "The sums over the modes are given whether or not the crystal survives to each temperature, and leave out anharmonicity, thermal expansion and the electrons' part.", "The k-points can move a metal's low modes far: in our tests a denser mesh raised one by half in one metal, and made a large imaginary one real in another.", "An instability that the Fermi surface causes between the calculated wavevectors could be missed, as could a weak one to a uniform strain.", "The Debye temperature is that of a Debye spectrum with the same mean frequency, and can lie far from the usual one, which rests on the sound waves.", "The dispersion's lines are in the reciprocal axes of the conventional cell, and run from Γ up to the wave that doubles the primitive cell. A point with * is interpolated, which is least sure for the lowest branches, and can make a real mode imaginary. On a superlattice under 10 Å across, a low mode with * can be off by half or more, as one was in our test of HfVGe.", "Wavevectors q are in the reciprocal axes of the conventional cell.", "The values leave out spin–orbit coupling."], "caution": "Some of these results are doubtful; see the notes after them.", "values": {"has_imaginary_modes": false, "highest_frequency_cm-1": 386, "optical_frequencies_at_gamma_cm-1": [22, 22, 46, 218, 218, 220, 220, 267, 267, 269, 269, 373, 373, 380, 386], "frequencies_at_zone_boundary_cm-1": {"q = (0, 0, 3/2)": [13, 13, 18, 18, 32, 33, 218, 218, 219, 219, 268, 268, 268, 268, 373, 373, 382, 384], "q = (1/2, 0, 1/2)": [90, 93, 103, 104, 116, 117, 252, 252, 282, 282, 307, 308, 320, 322, 345, 346, 353, 355], "q = (0, 1/2, 1)": [91, 93, 103, 104, 116, 117, 251, 253, 281, 284, 307, 308, 320, 323, 344, 347, 354, 355]}, "dispersion_cm-1": {"(ζ, 0, 0)": {"ζ = 0": [0, 0, 0, 22, 22, 46, 218, 218, 220, 220, 267, 267, 269, 269, 373, 373, 380, 386], "ζ = 3/8*": [81, 85, 99, 100, 115, 116, 254, 254, 272, 273, 297, 298, 327, 328, 340, 345, 349, 352], "ζ = 3/4*": [60, 65, 85, 86, 104, 105, 247, 248, 261, 262, 272, 272, 301, 302, 353, 354, 362, 364], "ζ = 9/8*": [36, 46, 52, 54, 68, 69, 226, 227, 234, 235, 266, 267, 277, 277, 367, 368, 376, 378], "ζ = 3/2": [91, 93, 103, 104, 116, 117, 251, 253, 281, 284, 307, 308, 320, 323, 344, 347, 354, 355]}, "(ζ, ζ, 0)": {"ζ = 0": [0, 0, 0, 22, 22, 46, 218, 218, 220, 220, 267, 267, 269, 269, 373, 373, 380, 386], "ζ = 1/6*": [68, 70, 95, 96, 108, 109, 256, 257, 262, 264, 291, 291, 299, 300, 346, 353, 354, 359], "ζ = 1/4*": [89, 90, 110, 110, 115, 115, 276, 278, 284, 285, 309, 310, 318, 319, 333, 337, 342, 344], "ζ = 1/3*": [96, 96, 114, 114, 114, 115, 298, 299, 300, 301, 305, 305, 312, 312, 335, 335, 336, 336], "ζ = 1/2": [91, 93, 103, 104, 116, 117, 251, 253, 281, 284, 307, 308, 320, 323, 344, 347, 354, 355]}, "(0, 0, ζ)": {"ζ = 0": [0, 0, 0, 22, 22, 46, 218, 218, 220, 220, 267, 267, 269, 269, 373, 373, 380, 386], "ζ = 3/8*": [4, 4, 9, 22, 22, 45, 218, 218, 220, 220, 267, 267, 269, 269, 373, 373, 380, 386], "ζ = 3/4*": [8, 8, 17, 21, 21, 42, 218, 218, 220, 220, 268, 268, 269, 269, 373, 373, 381, 385], "ζ = 9/8*": [11, 11, 19, 19, 25, 38, 218, 218, 219, 219, 268, 268, 269, 269, 373, 373, 381, 385], "ζ = 3/2": [13, 13, 18, 18, 32, 33, 218, 218, 219, 219, 268, 268, 268, 268, 373, 373, 382, 384]}}, "density_of_states": {"bin_width_cm-1": 20, "percent_of_modes": [0, 1, 3, 4, 10, 15, 0, 0, 0, 0, 0, 2, 6, 13, 9, 9, 8, 14, 4, 0]}, "mean_frequency_cm-1": 234, "mean_frequency_by_element_cm-1": {"Ta": 117, "S": 293}, "debye_temperature_of_the_mean_frequency_K": 450, "widest_gap_cm-1": 101, "branch_groups": [{"branches": 6, "range_cm-1": [0, 117], "kinetic_energy_percent": {"Ta": 89, "S": 11}}, {"branches": 12, "range_cm-1": [218, 386], "kinetic_energy_percent": {"S": 95}}], "zero_point_energy_meV_per_atom": 43.6, "vibrational_free_energy_meV_per_atom": {"50 K": 43, "100 K": 40, "200 K": 26, "298 K": 3, "600 K": -111, "1000 K": -319}, "vibrational_entropy_J_per_K_mol_atoms": {"50 K": 2.7, "100 K": 8.1, "200 K": 18.9, "298 K": 27.2, "600 K": 43.5, "1000 K": 56.0}, "isochoric_heat_capacity_J_per_K_mol_atoms": {"50 K": 5.0, "100 K": 11.4, "200 K": 19.3, "298 K": 22.1, "600 K": 24.2, "1000 K": 24.7}, "isochoric_specific_heat_at_298_K_J_per_g_K": 0.27, "mean_on_site_force_constant_N_per_m": {"Ta": 203, "S": 170}, "rms_displacement_along_one_axis_at_298_K_Å": {"Ta": 0.077, "S": 0.077}, "rms_displacement_along_one_axis_at_0_K_Å": {"Ta": 0.032, "S": 0.045}, "rms_displacement_by_axis_at_298_K_Å": {"Ta": {"c": 0.09, "perpendicular to c": 0.07}, "S": {"c": 0.084, "perpendicular to c": 0.074}}}, "measured": ["Measured on TaS2 (P63/mmc): Debye temperature 250 K (calorimetric, low-temperature heat capacity).", "Measured on TaS2 (2H, CDW state, P63/mmc): Debye temperature 249 K (single crystal, calorimetric, low-temperature specific heat).", "Measured on TaS2 (2H, P63/mmc): Debye temperature 236 K (calorimetric, specific heat).", "Measured on TaS2 (phase not stated): heat capacity 23.3 J/(K·mol of atoms) (298.15 K).", "Measured on TaS2 (phase not stated): heat capacity 69.9 J/(mol K) (298.15 K).", "Measured on TaS2 (P-3m1): heat capacity 76.71 J/(mol K) (295 K, calorimetry).", "Measured on TaS2 (2H, P63/mmc): highest zone-centre phonon 400 cm⁻¹ (Raman spectroscopy).", "Measured on TaS2 (2H, P63/mmc): highest zone-centre phonon 404 cm⁻¹ (single crystal, 300 K, Raman spectroscopy).", "Measured on TaS2 (hexagonal): standard entropy 75.3 J/(mol K) (298 K)."], "structure": {"cell": {"a": 3.365, "c": 36.175}, "sites": [["Ta", "6c", 0, 0, 0.0824], ["S", "6c", 0, 0, 0.2088], ["S", "6c", 0, 0, 0.3738]], "relaxed_in": "r²SCAN+rVV10", "starting_structure": "a calculated one from the Materials Project"}, "ground_state": {"method": "r²SCAN+rVV10", "program": "dft", "energy_above_hull_meV_per_atom": 26, "magnetic_order": "none"}, "notes_on_the_results": {"notes": ["The zone's boundary is listed only where a wave doubles the cell. The softest mode there has 74% of its kinetic energy on Ta and 26% on S, and moves the atoms mostly perpendicular to c.", "The displacements are rough, since they rest on long waves that slide layers, chains or molecules past one another.", "The remaining notes are on the crystal's structure and ground state.", "The crystal lies 26 meV per atom above another structure of this formula, a measured one (COD 9007815) in space group P6_3/mmc."]}, "run_times": {"this_property": ["r²SCAN+rVV10 single point (6 atoms, 968 k-points): 28 s on 4 vCPUs (AMD EPYC).", "r²SCAN+rVV10 single point, 26 runs: from 19 s (6 atoms, 1,936 k-points) to 1.9 min (12 atoms, 484 k-points) on 16 vCPUs, summing to 24 min.", "phonopy, phonon spectrum and thermal properties from given force constants (6 atoms): 2 s on 4 vCPUs (Intel Xeon).", "phonopy, phonon density of states from given force constants (6 atoms): 2 s on 4 vCPUs (Intel Xeon).", "phonopy, phonon dispersion from given force constants (6 atoms): 1 s on 4 vCPUs (Intel Xeon).", "Together these used 6.5 vCPU-hours."]}}